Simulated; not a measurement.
{"formula": "CaZrO3", "space_group": "P4/mbm", "property": "band gap", "method": {"name": "HSE06, without phonons or spin–orbit coupling, but for the values that name the coupling", "program": "dft", "known_error": "In our tests on crystals other than halides to which it gave 4 to 6 eV, HSE06 missed 14 measured band gaps by 0.4 eV on average, nearly always too narrow, and 28 edges of absorption by as much, either way."}, "structure": {"cell": {"a": 5.656, "c": 4.126}, "sites": [["Ca", "2c", 0, 0.5, 0.5], ["Zr", "2a", 0, 0, 0], ["O", "2b", 0, 0, 0.5], ["O", "4g", 0.1743, 0.6743, 0]], "relaxed_in": "r²SCAN", "starting_structure": "a calculated one from the Alexandria database"}, "values": {"band_gap_eV": 4.87, "gap_type": "indirect, but nearly direct", "valence_top_at": "Z", "conduction_bottom_at": "Γ", "least_direct_gap_eV": 4.88, "least_direct_gap_at": "Γ", "band_gap_with_spin_orbit_eV": 4.83}, "ground_state": {"method": "r²SCAN", "program": "dft", "energy_above_hull_meV_per_atom": 80, "band_gap_eV": 3.83, "magnetic_order": "none"}, "notes_on_the_results": {"notes": ["The gap with spin–orbit coupling is HSE06's, less the 0.04 eV that the coupling takes from the gap in r²SCAN on this structure.", "The remaining notes are on the crystal's structure and ground state.", "The crystal lies 80 meV per atom above another structure of this formula, a measured one (COD 1532747) in space group Pnma."]}, "run_times": {"this_property": ["HSE06 single point with band energies (10 atoms, 54 k-points, bands at 4 k-points): 9 s on 16 vCPUs (AMD EPYC).", "r²SCAN+SOC single point with band energies (10 atoms, 72 k-points, with a search for the band edges over many further k-points): 11 s on 16 vCPUs (AMD EPYC).", "Together these used 5.3 vCPU-minutes.", "Of these, the runs added for a study of the band edges with spin–orbit coupling (methods run: r²SCAN+SOC) used 2.9 vCPU-minutes.", "A calculation may also rest on runs that weren't added for it."]}}